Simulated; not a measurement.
{"formula": "Pt12In3Sn", "space_group": "P4/mmm", "property": "orbital make-up of the electronic states", "method": {"name": "r²SCAN, with Löwdin's projections of the states", "program": "our DFT code", "known_error": "In our tests on 61 crystals, our DFT code and VASP agreed within 0.05 eV on a centre and 1 point on a share nine times in ten, but another choice of orbitals often changes a share by 10 to 60% of itself, and typically moves a centre by 0.1 eV, or by 0.3 for an early metal's d and 0.7 for a metal's p."}, "notes": ["Our DFT code projects the states on free atoms' orbitals, made orthogonal by Löwdin's method, and our own script averages over energy, so counts and shares are approximate.", "A shell's centre is the mean energy of the middle 80% of its filled states, over all its element's atoms, and its marks are the means around their 10% and 90% points. Its count includes its share of the bonds, so a formally empty shell has one too.", "Energies are from the Fermi level, and states are counted down to −12 eV, or −17 for In 5s, In 5p, Sn 5s and Sn 5p. A shell may have gaps between its marks, so its centre is a mean and needn't be a level. Weight in a distant band can pull a mark far out, and the centre too.", "Densities of states are of both spins, and are converged to about 5%, except beside narrow peaks and in dips. Those at the Fermi level are averaged over about 0.1 eV, so beside a steep edge they take in its tail.", "The rest of the states lies in shells that aren't named, such as most elements' outer s, or in no orbital, as between the atoms. Most metals' empty p shells aren't projected on, so their neighbours' counts and shares take in part of that weight.", "These states are calculated without spin–orbit coupling, which would split In 5p, Pt 5d and Sn 5p."], "caution": "The crystal's structure or ground state is in some doubt; see the notes after the results.", "values": {"filled_shells": {"Pt 5d": {"electrons_per_atom": 9.0, "centre_eV": -3.15, "lower_mark_eV": -5.5, "upper_mark_eV": -1.0}, "In 5s": {"electrons_per_atom": 1.2, "centre_eV": -6.28, "lower_mark_eV": -9.0, "upper_mark_eV": -0.5}, "In 5p": {"electrons_per_atom": 2.0, "centre_eV": -4.69, "lower_mark_eV": -7.6, "upper_mark_eV": -1.6}, "Sn 5s": {"electrons_per_atom": 1.4, "centre_eV": -7.88, "lower_mark_eV": -10.6, "upper_mark_eV": -0.8}, "Sn 5p": {"electrons_per_atom": 2.5, "centre_eV": -5.2, "lower_mark_eV": -7.6, "upper_mark_eV": -1.8}}, "states_at_the_fermi_level_per_eV_per_atom": 0.69, "mean_states_per_eV_per_atom_in_ranges_from_the_fermi_level": {"−1.5 to 0 eV": 0.94, "−0.3 to 0 eV": 0.82, "0 to 0.3 eV": 0.51, "0 to 1.5 eV": 0.27}, "shares_at_the_fermi_level_percent": {"Pt 5d": 85, "In 5s": 4, "In 5p": 3, "Sn 5p": 1, "Sn 5s": 1, "the rest": 5}, "states_at_the_fermi_level_per_eV_per_atom_of_its_element": {"Pt 5d": 0.79, "In 5s": 0.15, "In 5p": 0.12, "Sn 5s": 0.069, "Sn 5p": 0.14}}, "structure": {"cell": {"a": 4.013, "c": 16.091}, "sites": [["Pt", "1a", 0, 0, 0], ["Pt", "1b", 0, 0, 0.5], ["Pt", "2g", 0, 0, 0.2503], ["Pt", "4i", 0, 0.5, 0.1247], ["Pt", "4i", 0, 0.5, 0.375], ["In", "1c", 0.5, 0.5, 0], ["In", "2h", 0.5, 0.5, 0.2487], ["Sn", "1d", 0.5, 0.5, 0.5]], "relaxed_in": "r²SCAN", "starting_structure": "a calculated one from the Alexandria database"}, "ground_state": {"method": "r²SCAN", "program": "our DFT code", "energy_above_hull_meV_per_atom": 2, "magnetic_order": "none"}, "notes_on_the_results": {"notes": ["Within 1.5 eV of the Fermi level the density of states, per eV and atom and averaged over about 0.1 eV, is highest (1.55) at the lower end of that range. Within 1.5 eV of the Fermi level it is lowest (0.071) at +0.65 eV.", "The remaining notes are on the crystal's structure and ground state.", "Spin–orbit coupling takes the ground state's density of states at the Fermi level from 0.69 to 0.53 per eV per atom. So large a change may come from a sharp peak, and is then unreliable."]}, "run_times": {"this_property": ["Our DFT code, r²SCAN single point with density of states (16 atoms, 243 k-points, 1,024-point k-mesh for the density of states): 29 s on 16 vCPUs (AMD EPYC)."]}}